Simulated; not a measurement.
{"formula": "CoPO4", "space_group": "Pnma", "property": "band gap and magnetic moments under pressure", "method": {"name": "r²SCAN+U (U = 2.3 eV on Co), from cells of slightly less and more volume with the shape and atoms relaxed, at 0 K", "program": "dft", "known_error": "In our tests of r²SCAN on nine mostly stiff crystals without moments, the gap's dE/d ln V was on average 1.0 eV from the measured one and its dE/dP 7 meV per GPa, though a soft crystal's error per GPa can be many times that, and those tests say nothing of a magnet's slopes."}, "notes": ["The remaining notes are on the crystal's structure and ground state.", "In our tests on oxides, the gap in r²SCAN with a U missed measured ones by 0.5 eV on average, and was about as often too wide as too narrow.", "r²SCAN+U can choose the wrong magnetic order, or give one to a crystal that really has none."], "caution": "Some of these results are doubtful; see the notes after them.", "values": {"gap_slope_with_pressure_meV_per_GPa": 15.1, "gap_slope_with_log_volume_eV": -0.91, "least_direct_gap_slope_with_log_volume_eV": -1.15, "log_moment_slope_with_log_volume": 0.03, "hydrostatic_bulk_modulus_GPa": 59.9}, "structure": {"cell": {"a": 9.592, "b": 5.819, "c": 4.8}, "sites": [["Co", "4c", 0.2312, 0.25, 0.0508], ["P", "4c", 0.4079, 0.25, 0.6133], ["O", "4c", 0.066, 0.25, 0.8465], ["O", "4c", 0.3781, 0.25, 0.301], ["O", "8d", 0.161, 0.5434, 0.2651]], "relaxed_in": "r²SCAN+U (U = 2.3 eV on Co)", "starting_structure": "a calculated one from the Materials Project"}, "ground_state": {"method": "r²SCAN+U", "program": "dft", "energy_above_hull_meV_per_atom": 53, "band_gap_eV": 1.62, "magnetic_order": "antiferromagnetic", "kind_of_order_is_decided_in_this_method": false}, "notes_on_the_results": {"notes": ["With 2% less and more volume (steps of 0.02 in ln V), and the shape and atoms relaxed, in the same magnetic order, the pressure changes by +1.24 and −1.16 GPa, which is a bulk modulus of 59.9 GPa. Each 1% of volume changes a by 0.21%, b by 0.52% and c by 0.27%.", "The r²SCAN+U gap changes by +15 meV when squeezed and by −21 meV when stretched, so dE/d ln V is −0.91 eV and dE/dP is 15.1 meV per GPa.", "The least direct gap changes by +21 meV when squeezed and by −25 meV when stretched, so its dE/d ln V is −1.15 eV and its dE/dP is 19.2 meV per GPa.", "The integral of the spin density's size, which is 0.63 μB per atom, changes by −0.06% when squeezed and by +0.05% when stretched, so d ln m/d ln V is 0.03.", "A slope of under 1 eV in the volume is within the method's error, so even its sign is unsure.", "The remaining notes are on the crystal's structure and ground state.", "Another structure of this formula, one from the Materials Project in space group Cmcm, lies 38 meV per atom below the crystal."]}, "run_times": {"this_property": ["r²SCAN+U relaxation in a fixed cell, 6 runs (24 atoms, 144 k-points, spin-polarised): from 30 s (2 steps) to 91 s (6 steps) on 16 vCPUs (AMD EPYC), summing to 5.8 min.", "r²SCAN+U single point with band energies, 3 runs (24 atoms, 144 k-points, bands at 91 k-points, spin-polarised): 31 to 34 s each on 16 vCPUs (AMD EPYC), summing to 98 s.", "Together these used 2.0 vCPU-hours."]}}